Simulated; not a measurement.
{"property": "core-level binding energies and their shifts (XPS)", "surface": "Ru(0001), with a quarter layer of O in hcp hollows (2×2)", "species": "W(CO)6 (hexacarbonyltungsten), after a reaction on the surface. It is split into C5O5W (bonded to the surface's Ru) and CO (bonded to the surface's Ru). Within the adsorbate 1 W–C bond opened.", "structure_from": "r²SCAN+rVV10 in our DFT code relaxed it, after a search with a learned potential. That search was for the whole adsorbate and met this product on the way, so other products may lie lower, and the barrier to it wasn't calculated. In that functional it lies at -3.44 eV from the clean slab and the free adsorbate.", "series": ["Core levels of the products of the adsorption of compounds of W on Ru(0001), with a quarter layer of O in hcp hollows (2×2), changing the ligands", "Core levels of the products of the adsorption of W(CO)6 on metals with adsorbed O, changing the metal, with its usual cover of O", "Core levels of the products of the adsorption of W(CO)6 on the metals, nitrides and oxides that meet in selective deposition, changing the surface", "Core levels of the products of the adsorption of W(CO)6 on Ru(0001), changing how the surface is ended"], "slab": "The slab was cut from the bulk crystal, with 4 atomic layers. The lowest 2 are held at the bulk's places. Here its cell has 64 Ru, 10 O, W and 6 C in all, on 1.01 nm², which makes 0.99 of the added species per nm².", "definition": "A binding energy is the energy that takes one electron out of that atom's core shell, with the other electrons relaxed and the nuclei held, as in the main line of an X-ray photoelectron spectrum (XPS). It counts from the Fermi level. For a shift from a gas, the clean face's work function is added. A shift is this line less the other, so that a positive one is a higher binding energy. Its initial-state part is the change in the depth of the shell's Kohn–Sham level without a hole, and its final-state part is the rest, which is negative where the hole is better screened. Satellites, multiplets and vibrations are left out.", "method": "Plane-wave PAW DFT in VASP 6.6.1, in r²SCAN, RPBE and PBEsol, all on that one structure, with a cutoff of 450 eV, real-space projectors, Gaussian smearing of 0.15 eV, a shifted 3×3 mesh, and the Coulomb kernel cut off across the vacuum. The PAW files are Ru, O, W_sv_GW and C. Each energy is the difference of two self-consistent total energies, with and without the hole (ΔSCF). The hole is spherical and has no spin, and the rest of the core is frozen. The runs have no spin. The electron goes to the Fermi level. Our own classical correction, for a charge and its mirror image with the calculated dipole, takes out the repulsion of the hole's periodic images. Charges are Bader's, from critic2, and count the hole's own. They're only a rough guide to a shift, since a hole makes its atom's basin swell, and the border between two atoms of one element moves easily. So a species' gain of Bader electrons overstates what the hole draws from the slab, most of all where its atom is bonded to the surface. A bond here is a distance within about 0.4 Å of the sum of two covalent radii.", "scale": "The calculation gives only differences, so each functional is made to match one measured line of each element, which no shift depends on: W 4f7/2 at 31.4 eV from the Fermi level in tungsten (as given by the X-Ray Data Booklet); O 1s at 539.9 eV in H2O gas (as given by Ozaki et al., 2016); C 1s at 290.84 eV in CH4 gas (as given by Wang and Chong, 2025); Ru 3d5/2 at 280 eV from the Fermi level in ruthenium (as given by the X-Ray Data Booklet).", "known_errors": "Our lab check was on faces of metals, clean and with atoms or small molecules. r²SCAN missed 19 measured shifts of the substrate's own top atoms by 0.07 eV on average, or 20% of their mean size (RPBE by 0.06 eV and PBEsol by 0.06 eV), and by 0.1 at most, and had the right sign in 15 of the 15 of 0.2 eV or more. It missed 34 binding energies by 0.20 eV on average, or 0.05% (RPBE by 0.26 eV and PBEsol by 0.27 eV), and by 0.7 at most. In a change of those from one species or surface to another it missed by 0.29 eV, or 23% of the changes' mean size. That met our own marks. It had no case like this one, with such a species on this sort of substrate, so these values' errors may be larger. A transition metal's own line in a compound is less sure: r²SCAN missed 6 measured shifts of Ti, Cr, Fe and Co between gases by 0.45 eV on average, or 18% (HSE06 by 0.30 eV). The scale of W is set in a metallic crystal, and carries over to other materials less well. On such scales r²SCAN's binding energies of gases were off from measurements by -0.1 to +0.1 eV for Sn, -1.2 to -0.3 eV for Ti, -1.1 to -0.3 eV for Cr, +0.3 to +0.4 eV for Fe and +0.2 to +0.9 eV for Co (at most 0.3%), and no other element was tested. A distance between such a line and another element's has that error too, and shifts between like compounds should be surer. On the molecules by which we chose the PAW files, r²SCAN's shifts differed on average from those of all-electron PySCF, whose whole core relaxes, by 0.07 eV for W (1%; 4 molecules; 0.03 eV in the final-state part alone), 0.03 eV for O (2%; 8 molecules; 0.05 eV in the final-state part alone), 0.05 eV for C (1%; 10 molecules; 0.03 eV in the final-state part alone) and 0.34 eV for Ru (5%; 3 molecules; 0.07 eV in the final-state part alone). In tests on Al, Cu or Ru, a line moved by 0.02 eV on average and 0.07 at most with the holes twice as far apart, at the same coverage (6 holes, in PBEsol); by 0.01 eV on average and 0.02 at most with a finer k-mesh (6 holes, in PBEsol); by 0.04 eV on average and 0.14 at most with a cutoff of 600 eV and exact projectors (6 holes, in r²SCAN). At the top of a tall species the holes' distance moved one by 0.11 eV. No thicker slab of a metal was tested. No shift of a surface species from a free molecule was checked against measurements, and such a one also has the error of the face's vacuum level. The lines are for this coverage, and include the field of the species in the other cells. In three PBEsol tests outside metals, a quarter of the coverage moved a line by 0.14 to 0.37 eV, or 14 to 27% of the species' change to the vacuum level. A line also depends on its structure: bonds 0.02 Å shorter moved one molecule's Hf 4f by 0.22 eV.", "substrate": {"about": "Its own lines are of a hole in a supercell of 96 atoms of the bulk crystal, at the slab's calculated lattice. The scales' crystals have lattices of their own, so even a pure metal's line can differ a little from the one that sets its scale.", "binding_energy_eV": {"Ru 3d5/2": {"r²SCAN": 279.99, "RPBE": 280.0, "PBEsol": 279.99}}, "clean_face's_work_function_eV": {"r²SCAN": 5.21, "RPBE": 5.02, "PBEsol": 5.3}, "work_function_with_the_species_in_r²SCAN_eV": 5.41}, "lines": [{"line": "W 4f7/2", "atom": "W1", "which_is": "W in C5O5W, bonded to 5 C, and to 3 Ru of the surface", "atoms_like_it_with_itself": 1, "bond_lengths_ang": {"C": [2.0, 2.07, 2.07, 2.07, 2.07], "surface Ru": [2.74, 2.74, 2.84]}, "height_over_the_clean_face's_outermost_heavy_atom_ang": 1.3, "binding_energy_eV": {"r²SCAN": 31.06, "RPBE": 31.08, "PBEsol": 31.06}, "in_r²SCAN": {"bader_charge_without_and_with_the_hole_e": [1.49, 1.12], "species'_gain_of_bader_electrons_with_the_hole": 1.03, "correction_for_the_hole's_images_already_included_eV": 0.0}}, {"line": "O 1s", "atom": "O2", "which_is": "O in C5O5W, bonded to C, and to Ru of the surface", "atoms_like_it_with_itself": 2, "bond_lengths_ang": {"C": [1.23], "surface Ru": [2.13]}, "height_over_the_clean_face's_outermost_heavy_atom_ang": 0.9, "binding_energy_eV": {"r²SCAN": 531.33, "RPBE": 531.33, "PBEsol": 531.47}, "in_r²SCAN": {"bader_charge_without_and_with_the_hole_e": [-1.12, -0.74], "species'_gain_of_bader_electrons_with_the_hole": 0.86, "correction_for_the_hole's_images_already_included_eV": 0.0}}, {"line": "C 1s", "atom": "C3", "which_is": "C in C5O5W, bonded to O and W, and to 3 Ru of the surface", "atoms_like_it_with_itself": 2, "bond_lengths_ang": {"O": [1.23], "W": [2.07], "surface Ru": [2.26, 2.3, 2.33]}, "height_over_the_clean_face's_outermost_heavy_atom_ang": 0.6, "binding_energy_eV": {"r²SCAN": 285.38, "RPBE": 285.35, "PBEsol": 285.57}, "in_r²SCAN": {"bader_charge_without_and_with_the_hole_e": [0.45, -0.23], "species'_gain_of_bader_electrons_with_the_hole": 1.08, "correction_for_the_hole's_images_already_included_eV": 0.0}}, {"line": "C 1s", "atom": "C4", "which_is": "C in CO, bonded to O, and to Ru of the surface", "atoms_like_it_with_itself": 1, "bond_lengths_ang": {"O": [1.15], "surface Ru": [1.89]}, "height_over_the_clean_face's_outermost_heavy_atom_ang": 0.8, "binding_energy_eV": {"r²SCAN": 285.6, "RPBE": 285.47, "PBEsol": 285.69}, "in_r²SCAN": {"bader_charge_without_and_with_the_hole_e": [0.89, 0.23], "species'_gain_of_bader_electrons_with_the_hole": 1.1, "correction_for_the_hole's_images_already_included_eV": 0.0}}, {"line": "O 1s", "atom": "O5", "which_is": "O in CO, bonded to C", "atoms_like_it_with_itself": 1, "bond_lengths_ang": {"C": [1.15]}, "height_over_the_clean_face's_outermost_heavy_atom_ang": 1.8, "binding_energy_eV": {"r²SCAN": 531.66, "RPBE": 531.62, "PBEsol": 531.72}, "in_r²SCAN": {"bader_charge_without_and_with_the_hole_e": [-1.14, -0.72], "species'_gain_of_bader_electrons_with_the_hole": 0.98, "correction_for_the_hole's_images_already_included_eV": -0.01}}, {"line": "C 1s", "atom": "C6", "which_is": "C in C5O5W, bonded to O and W", "atoms_like_it_with_itself": 3, "bond_lengths_ang": {"O": [1.14], "W": [2.07]}, "height_over_the_clean_face's_outermost_heavy_atom_ang": 2.4, "binding_energy_eV": {"r²SCAN": 285.73, "RPBE": 285.56, "PBEsol": 285.79}, "in_r²SCAN": {"bader_charge_without_and_with_the_hole_e": [0.91, 0.26], "species'_gain_of_bader_electrons_with_the_hole": 0.96, "range_of_the_like_atoms'_initial-state_shifts_from_this_one_eV": [-0.08, 0.0], "correction_for_the_hole's_images_already_included_eV": 0.0}}, {"line": "O 1s", "atom": "O7", "which_is": "O in C5O5W, bonded to C", "atoms_like_it_with_itself": 3, "bond_lengths_ang": {"C": [1.14]}, "height_over_the_clean_face's_outermost_heavy_atom_ang": 3.1, "binding_energy_eV": {"r²SCAN": 532.39, "RPBE": 532.33, "PBEsol": 532.41}, "in_r²SCAN": {"bader_charge_without_and_with_the_hole_e": [-1.1, -0.72], "species'_gain_of_bader_electrons_with_the_hole": 0.91, "range_of_the_like_atoms'_initial-state_shifts_from_this_one_eV": [-0.24, 0.0], "correction_for_the_hole's_images_already_included_eV": -0.02}}, {"line": "Ru 3d5/2", "atom": "Ru8", "which_is": "surface Ru bonded to O and 9 Ru, and to 2 C and W of the species", "atoms_like_it_with_itself": 1, "bond_lengths_ang": {"O": [2.04], "Ru": "2.64 to 2.83", "species C": [2.3, 2.3], "species W": [2.84]}, "height_over_the_clean_face's_outermost_heavy_atom_ang": -0.9, "binding_energy_eV": {"r²SCAN": 280.12, "RPBE": 280.13, "PBEsol": 280.13}, "shifts": [{"from": "the substrate's own line", "eV": {"r²SCAN": 0.13, "RPBE": 0.13, "PBEsol": 0.14}, "initial-state_part_in_r²SCAN_eV": 0.14, "final-state_part_in_r²SCAN_eV": -0.01}], "in_r²SCAN": {"bader_charge_without_and_with_the_hole_e": [0.33, 0.01], "correction_for_the_hole's_images_already_included_eV": 0.0}}, {"line": "Ru 3d5/2", "atom": "Ru9", "which_is": "surface Ru bonded to O and 9 Ru, and to C and W of the species", "atoms_like_it_with_itself": 2, "bond_lengths_ang": {"O": [2.05], "Ru": "2.64 to 2.82", "species C": [2.33], "species W": [2.74]}, "height_over_the_clean_face's_outermost_heavy_atom_ang": -1.1, "binding_energy_eV": {"r²SCAN": 280.04, "RPBE": 280.05, "PBEsol": 280.05}, "shifts": [{"from": "the substrate's own line", "eV": {"r²SCAN": 0.05, "RPBE": 0.05, "PBEsol": 0.06}, "initial-state_part_in_r²SCAN_eV": 0.08, "final-state_part_in_r²SCAN_eV": -0.03}], "in_r²SCAN": {"bader_charge_without_and_with_the_hole_e": [0.18, -0.12], "correction_for_the_hole's_images_already_included_eV": 0.0}}, {"line": "Ru 3d5/2", "atom": "Ru10", "which_is": "surface Ru bonded to 9 Ru, and to O and C of the species", "atoms_like_it_with_itself": 2, "bond_lengths_ang": {"Ru": "2.55 to 2.74", "species O": [2.13], "species C": [2.26]}, "height_over_the_clean_face's_outermost_heavy_atom_ang": -1.2, "binding_energy_eV": {"r²SCAN": 279.82, "RPBE": 279.84, "PBEsol": 279.85}, "shifts": [{"from": "the substrate's own line", "eV": {"r²SCAN": -0.17, "RPBE": -0.15, "PBEsol": -0.14}, "initial-state_part_in_r²SCAN_eV": -0.16, "final-state_part_in_r²SCAN_eV": -0.01}], "in_r²SCAN": {"bader_charge_without_and_with_the_hole_e": [0.19, -0.13], "correction_for_the_hole's_images_already_included_eV": 0.0}}, {"line": "Ru 3d5/2", "atom": "Ru11", "which_is": "surface Ru bonded to 9 Ru, and to C of the species", "atoms_like_it_with_itself": 1, "bond_lengths_ang": {"Ru": "2.68 to 2.72", "species C": [1.89]}, "height_over_the_clean_face's_outermost_heavy_atom_ang": -1.1, "binding_energy_eV": {"r²SCAN": 279.8, "RPBE": 279.82, "PBEsol": 279.8}, "shifts": [{"from": "the substrate's own line", "eV": {"r²SCAN": -0.19, "RPBE": -0.18, "PBEsol": -0.19}, "initial-state_part_in_r²SCAN_eV": -0.32, "final-state_part_in_r²SCAN_eV": 0.13}], "in_r²SCAN": {"bader_charge_without_and_with_the_hole_e": [0.1, -0.21], "correction_for_the_hole's_images_already_included_eV": 0.0}}], "agreement_of_the_functionals": {"shifts_whose_sign_they_agree_on": 3, "shifts_whose_sign_they_disagree_on": 0, "other_shifts_within_0.1_eV_of_zero_in_one_or_more": 1, "their_mean_span": "0.02 eV, or 13% of the shifts' mean size"}, "clean_face's_top_atoms'_binding_energies_in_r²SCAN_eV": ["O bonded to 3 Ru, 0.0 Å deep: 530.12", "Ru bonded to O and 9 Ru, 1.1 Å deep: 280.10", "Ru bonded to 9 Ru, 1.2 Å deep: 279.49", "Ru bonded to 12 Ru, 3.2 Å deep: 280.20"], "structure": {"about": "In Å, with z along the outward normal. The atoms with lines are numbered, and the rest of the species and the slab's nearest atoms follow.", "cell_ang": [[10.788, 0.0, 0.0], [-5.394, 9.343, 0.0], [0.0, 0.0, 21.0]], "atoms": ["W1 0.00 0.00 0.00", "O2 -0.20 3.13 -0.39", "C3 -0.17 1.94 -0.69", "C4 2.89 -1.67 -0.52", "O5 3.24 -1.86 0.57", "C6 1.61 0.65 1.12", "O7 2.46 1.02 1.78", "Ru8 -1.54 0.89 -2.22", "Ru9 1.10 0.90 -2.34", "Ru10 -2.95 -1.44 -2.51", "Ru11 2.47 -1.42 -2.34", "C -1.76 -0.82 -0.69", "O -2.81 -1.39 -0.39", "C 0.24 -1.72 1.12", "O 0.36 -2.64 1.77", "C -1.24 0.72 1.39", "O -2.00 1.15 2.13", "O -3.08 1.78 -1.22", "O 2.61 1.77 -1.27", "Ru -0.23 3.28 -2.51", "Ru -0.23 -1.40 -2.34", "Ru -2.92 -3.01 -4.52", "Ru -4.30 -0.63 -4.52", "Ru -1.53 -0.63 -4.50", "Ru -0.22 1.64 -4.50", "Ru 1.08 -0.62 -4.51", "Ru -5.61 -1.34 -2.43", "Ru -4.17 -3.82 -2.45", "Ru 2.47 -3.00 -4.51", "Ru 3.84 -0.64 -4.51", "Ru 3.75 -3.81 -2.43", "Ru 1.21 -3.83 -2.42", "Ru 3.92 0.87 -2.42", "Ru -4.36 0.88 -2.43", "Ru -1.65 -3.83 -2.45", "Ru 2.48 1.67 -4.57", "Ru 2.49 3.34 -2.45", "O -5.56 -3.02 -1.32", "Ru -2.91 1.68 -4.54", "Ru -2.95 3.33 -2.43", "O -0.23 -3.15 -1.27"]}, "run_times": ["the ground state of a slab in VASP, in PBEsol and then RPBE and then r²SCAN (81 atoms): 2,191 s on 16 vCPUs (AMD EPYC).", "a core hole of a slab in VASP, in PBEsol and then RPBE and then r²SCAN, 11 runs (81 atoms): 1,891 to 3,119 s each on 16 vCPUs (AMD EPYC)."]}